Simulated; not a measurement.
{"formula": "Ga4SnS7", "space_group": "Pc", "property": "point defect", "of": {"defect": "interstitial Ga"}, "method": {"name": "r²SCAN supercell at one k-point, searched from several starting structures in PBEsol, corrected for its size, and set against HSE06's band edges", "program": "VASP 6.6.1, with our DFT code for the band edges and the permittivity, and pydefect 0.10.1 for the correction"}, "notes": ["Charges from +3 to −3 were calculated, in a supercell of 48 atoms whose images lie 9.7 Å apart. There, at one mean-value k-point, away from Γ, VASP relaxed 17 defect structures with PBEsol, and then, with r²SCAN, the best at each charge that the defect held. A relaxation stops, often at its first step in the second functional, once it is predicted to gain under 4 meV more in the first or 8 meV in the second, and that gain is counted. One that runs out of steps may have up to 50 meV left. The size correction (after Kumagai and Oba) uses a static permittivity of 8 to 21 by axis.", "Each charge's spin was chosen at a k-point that splits degenerate levels, and in PBEsol unless another came close there, so a higher one may be the true one. Only its likeliest places were calculated, so a lower one may have been missed. Only the nearest neighbours are listed, so longer bonds may be left out.", "The remaining notes are on the crystal's structure and ground state.", "The gap in r²SCAN is typically 20 to 30% too narrow, by our tests."], "caution": "Some of these results are doubtful; see the notes after them.", "values": {"stable_charges": null, "transition_levels": null, "formation_energy_with_fermi_level_at_valence_band_top_eV": null, "formation_energy_with_fermi_level_in_mid_gap_eV": null}, "structure": {"cell": {"a": 7.31, "b": 6.42, "c": 12.515, "beta": 106.36}, "sites": [["Ga", "2a", 0, 0.0605, 0], ["Ga", "2a", 0.2491, 0.4251, 0.508], ["Ga", "2a", 0.3703, 0.2469, 0.2424], ["Ga", "2a", 0.5044, 0.0726, 0.0022], ["Sn", "2a", 0.8489, 0.3677, 0.1984], ["S", "2a", 0.0916, 0.0642, 0.1915], ["S", "2a", 0.2163, 0.2435, 0.9294], ["S", "2a", 0.3629, 0.4198, 0.6924], ["S", "2a", 0.4771, 0.2628, 0.4367], ["S", "2a", 0.6029, 0.0608, 0.1935], ["S", "2a", 0.7325, 0.2586, 0.9565], ["S", "2a", 0.9626, 0.2702, 0.4358]], "relaxed_in": "r²SCAN", "starting_structure": "a measured one from the Crystallography Open Database"}, "ground_state": {"method": "r²SCAN", "program": "our DFT code", "energy_above_hull_meV_per_atom": 0, "magnetic_order": "none"}, "notes_on_the_results": {"notes": ["The band edges are HSE06's, by our DFT code, 3.2 eV apart. Aligned by the mean electrostatic potential, HSE06's valence-band top lies 0.30 eV below r²SCAN's, and its conduction-band bottom 0.25 eV above r²SCAN's, whose gap is 2.69 eV with the supercell's settings. These values leave out spin–orbit coupling, which hardly changes the ground state's gap. Unless it is said below, a deep level stays put while those edges move, so its depth changes by that edge's shift.", "The defect's levels aren't settled, since at a charge of −3 the whole cell rearranged. Started from the same rearrangement, the perfect supercell gains nothing that matters in PBEsol, so the rearrangement is the defect's own, and reaches too far for this cell.", "The study goes on without counting those runs of the defect, so none of the numbers below is settled. That leaves no calculated state at a charge of −3, though one there may be stable. It may lie far lower, so any formation energy below may be far too high, and any charge beyond those that were calculated is a guess. As the Fermi level rises through the gap, the defect's charge goes from +3 to +2, then +1, then −1. (+3/+2) lies 0.75 eV above the valence-band top and 2.49 eV below the conduction-band bottom. (+2/+1) lies 1.17 eV above the valence-band top and 2.07 eV below the conduction-band bottom. (+1/−1) lies 2.44 eV above the valence-band top and 0.81 eV below the conduction-band bottom. It takes more than one electron at once (negative U), and there the charge 0 lies 0.33 eV higher.", "At a charge of +3, it has 3 S at 2.28 to 2.35 Å. At a charge of +2, with one unpaired electron and 66% of the atoms' spin on one Ga, one Sn and one S, it has 3 S at 2.34 to 2.40 Å and 1 Sn at 2.83 Å. At a charge of +1, it has 3 S at 2.57 to 2.76 Å and 1 Sn at 2.92 Å. At a charge of −1, it has 2 S at 2.41 to 2.52 Å, 1 Ga at 2.50 Å and 1 Sn at 2.77 Å, and one Sn atom has moved 1.2 Å off its site.", "Formation energy, not settled: 1.29 eV with the Fermi level in mid-gap (−2.24 eV at the valence-band top and 1.30 eV at the conduction-band bottom), under the conditions of growth that favour the defect most, with a chemical potential, counted from the element at 0 K, of −0.52 eV for Ga, in equilibrium with elemental Sn and solid GaS from the Materials Project. Under the conditions that favour it least, it costs 1.09 eV more. Where the energy is below zero, the defect would form until it had moved the Fermi level.", "At a charge of +2 the defect can capture an electron from the conduction-band bottom, which frees 2.07 eV. Its luminescence isn't settled, since its levels aren't, so these numbers are only for information. The atoms then move, by 10.1 amu^½ Å in mass-weighted distance, and give 0.43 eV to phonons, so the emission peaks at 1.65 eV. Of that relaxation, 0.17 eV is the correction for the cell's size, mostly for the ions' polarisation beyond it. The motion and its forces are only those within the cell. By the forces that set off that motion, the phonons' mean energy is 39 meV, and so the Huang–Rhys factor is 11. That makes the band 0.30 eV wide at half its height in the cold, and 0.38 eV at 300 K. The two states' parabolas cross 1.6 eV up, which is the classical barrier to capture without light. Any error in HSE06's gap passes into these energies.", "At a charge of −1 and −3 at least one starting structure didn't settle, or rearranged the whole cell, and is left out.", "These further numbers aren't settled. A state at a charge of −3 isn't counted, since the whole cell rearranged. If it is counted, then by r²SCAN's own states, at +3, +2, +1, 0, −1, −2 and −3, (−1/−3) lies 0.49 eV below the conduction-band bottom."], "on_the_method": {"known_error": "This sort of defect wasn't checked systematically, but donors' levels deeper than 0.1 eV were 0.4 eV from measured ones on average, and anion vacancies' 0.6 eV; formation energies were 0.5 eV off for Schottky and Frenkel pairs, nearly all in halides, and a like calculation of neutral oxygen vacancies was 0.8 eV off."}}, "run_times": {"this_property": ["Our DFT code, r²SCAN single point (24 atoms, 24 k-points): 23 s on 4 vCPUs (AMD EPYC).", "Our DFT code, HSE06 single point with band energies (24 atoms, 24 k-points, bands at 2 k-points): 3.1 min on 32 vCPUs (AMD EPYC).", "Our DFT code, r²SCAN single point with band energies (24 atoms, 36 k-points, bands at 4 k-points): 13 s on 16 vCPUs (AMD EPYC).", "Our DFT code, r²SCAN DFPT Γ-point phonons, permittivity and Born charges with their ground state (24 atoms, 36 k-points, further k-points of its own for the field's response): 2.8 min on 16 vCPUs (AMD EPYC).", "pydefect, finite-size charge corrections, 22 runs: 2 to 3 s each on 4 vCPUs, summing to 51 s.", "Its runs, timed or not, include those on the perfect crystal, and any on an element, but not those behind its hull of competing phases."]}}